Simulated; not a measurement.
{"formula": "Ag2TiF6", "space_group": "P4_2/mnm", "property": "refractive index and optical absorption", "method": {"name": "r²SCAN by independent particles, moved to HSE06's gap, without excitons, local fields, phonons or spin–orbit coupling", "program": "dft", "known_error": "In our tests on 54 crystals with direct gaps over 1.2 eV, it missed the refractive index measured below the gap by 3% on average, while Abbe numbers were about a quarter too high, and absorption near the edge was often only half the measured."}, "notes": ["The onsets rest on HSE06's gap, which is too narrow in such halides, and leave out excitons, which lower a real edge and so take back part of that error. In our tests on five, that gap lay from 1.5 eV under the measured edge of absorption to 0.3 above it.", "The remaining notes are on the crystal's structure and ground state.", "r²SCAN puts Cu's and Ag's filled d levels too high, so such a compound's gap is typically 1 to 2 eV too narrow, and can close."], "caution": "Some of these results are doubtful; see the notes after them.", "values": {"refractive_index_at_long_wavelengths": 1.65, "electronic_permittivity": 2.72, "refractive_index_at_589_nm": 1.68, "refractive_index_at_589_nm_by_polarisation": {"across c": 1.68, "along c": 1.69}, "birefringence_at_long_wavelengths": 0.008, "birefringence_at_589_nm": 0.007, "abbe_number": 27, "onset_of_direct_absorption_at_1_per_μm_eV": 4.23, "onset_above_band_gap_eV": 0.01, "onset_of_direct_absorption_at_10_per_μm_eV": 4.37, "direct_absorption_at_589_nm_per_μm": 0, "efficiency_of_an_ideal_solar_cell_0.5_μm_thick_by_direct_absorption_percent": 0.0}, "structure": {"cell": {"a": 5.188, "c": 10.321}, "sites": [["Ag", "4e", 0, 0, 0.3406], ["Ti", "2a", 0, 0, 0], ["F", "4f", 0.2548, 0.2548, 0], ["F", "8j", 0.3226, 0.3226, 0.3683]], "relaxed_in": "r²SCAN", "starting_structure": "a calculated one from the Alexandria database"}, "ground_state": {"method": "r²SCAN", "program": "dft", "energy_above_hull_meV_per_atom": 11, "magnetic_order": "none"}, "notes_on_the_results": {"notes": ["Every transition is moved up by 1.61 eV, which makes the least direct gap 4.22 eV, as in HSE06. That is also its band gap.", "The transition across r²SCAN's least direct gap, at Γ, is weak: its Kane energy 2|p|²/m is 0.10 eV, as a mean over polarisations (0.00 across c and 0.31 along c). No transition at that point up to 3.0 eV higher has a mean Kane energy of 1 eV.", "Some polarisation reaches 1 per μm at 4.22 eV, and at 4.36 eV all of them do, a spread of 0.14 eV. By axis, it is first reached at 4.36 eV across c and 4.22 eV along c.", "Up to 11 eV, the mean ε₂, smoothed, has 6 peaks, of which the lowest in energy and the most prominent are 1.9 at 4.5 eV, 1.6 at 5.3 eV, 4.1 at 7.9 eV and 2.8 at 10.7 eV.", "Spin–orbit coupling, which is left out, narrows the band gap by 0.07 eV, and may move the onsets by as much.", "The remaining notes are on the crystal's structure and ground state.", "The crystal lies 11 meV per atom above another structure of this formula, one built by analogy with a form of Li₂HfF₆, in space group P-31m."]}, "run_times": {"this_property": ["HSE06 single point with band energies (18 atoms, 75 k-points, bands at 5 k-points): 48 s on 16 vCPUs (AMD EPYC).", "r²SCAN single point with independent-particle optics, 2 runs (18 atoms, 64 k-points): 15 s (1 k-point for the optics, 40 empty bands) and 5.2 min (68 empty bands) on 4 vCPUs (AMD EPYC).", "Together these used 34 vCPU-minutes."]}}